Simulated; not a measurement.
{"series": "Core levels after adsorption of CO on amorphous HfO₂", "what_changes": "how the surface is ended", "about": "These values are gathered from the members' own records, and the series may have further members that aren't given here. A pair of members is compared in the methods that have both. The methods disagree on it if two put it in opposite orders, each by more than any stated margin, and it's otherwise too close to tell if one is within that margin. Signs are counted likewise. A percentage is null where the mean size is within the margin. Agreement between methods doesn't show that they're right.", "quantities": [{"quantity": "shift from the substrate's own line, of a surface atom that the species has changed, in eV", "methods_and_checks": ["Plane-wave PAW DFT in VASP 6.6.1, as the difference of total energies with and without a core hole, corrected on a surface for the hole's periodic images. Each functional takes the same structure, which r²SCAN+rVV10 in our DFT code relaxed, mostly from a learned potential's proposal. Each element's binding energies are tied to one measured line, so the functionals' agreement on their size shows little, and it's their changes between members that test them. The runs have a frozen core, and on our test molecules r²SCAN's 2p shifts of Al, Si, P and S were on average 6 to 7% larger than all-electron PySCF's, by up to 0.6 eV, and some metals' were off by as large a share or more. A small shift whose initial- and final-state parts nearly cancel can be off by a larger one. A member with unlike atoms of an element gives the sort that its note names. Unless the quantity names an element, that atom can be of another element from one member to the next, as the one that binds comes first. Outside metals each face has its own zero, its vacuum level, so a change of binding energy between faces includes that of their potentials, and spectra wouldn't show it as it stands. Members can differ in their site and coverage, and their own records have the known errors."], "members": [{"member": "amorphous HfO₂ with 6.7 F per nm²", "note": "4f7/2 of surface Hf bonded to 3 O and 3 F, and to C of the species; its sort is unchecked against measurements", "r²SCAN": 0.79, "HSE06": 0.82, "PBEsol": 0.73}, {"member": "amorphous HfO₂ with 6.7 OH per nm²", "note": "4f7/2 of surface Hf bonded to 6 O, and to C of the species; its sort is unchecked against measurements", "r²SCAN": 0.29, "HSE06": 0.31, "PBEsol": 0.26}], "agreement": {"margin": 0.1, "all methods": {"on_each_member's_sign": {"agree": 2, "disagree": 0}, "on_each_pair's_order": {"agree": 1, "disagree": 0}}, "HSE06 against r²SCAN": {"on_each_member's_sign": {"agree": 2, "disagree": 0}, "on_each_pair's_order": {"agree": 1, "disagree": 0}, "mean_difference": 0.025, "mean_absolute_difference_as_percent_of_the_mean_size": 4.6, "mean_absolute_difference_in_changes_between_members_as_percent_of_their_mean_size": 2.0}, "PBEsol against r²SCAN": {"on_each_member's_sign": {"agree": 2, "disagree": 0}, "on_each_pair's_order": {"agree": 1, "disagree": 0}, "mean_difference": -0.045, "mean_absolute_difference_as_percent_of_the_mean_size": 8.3, "mean_absolute_difference_in_changes_between_members_as_percent_of_their_mean_size": 6.0}}}]}